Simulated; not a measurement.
{"formula": "ScCrRh6", "space_group": "P4/mmm", "property": "plasma frequency and Fermi velocity", "method": {"name": "r²SCAN", "program": "The DFT code and BoltzTraP2 26.3.1", "known_error": "In our tests on 28 metals, its plasma frequencies missed the measured ones by 13% in the median and were mostly too high, most of all in the magnets Fe and FeSn, at 1.7 and 2.6 times the measured."}, "notes": ["BoltzTraP2 interpolated the bands from 1521 irreducible k-points. The sums over the Fermi surface are at 300 K, without spin–orbit coupling. The plasma frequency is Drude's, unscreened. All electrons are taken to have one mean free path λ, which isn't calculated. Correlations that make electrons heavier are left out.", "These are the figures of the magnetic order that is given, and can change much with that order.", "The remaining notes are on the crystal's structure and ground state.", "r²SCAN puts the magnetic metals Cr, Fe and Co too low in energy beside many of their compounds, so one that has been made can seem unstable, most of all where that element is among its competing phases.", "r²SCAN can give a metal moments that are too large, or that the real one lacks, and can choose the wrong order."], "structure": {"cell": {"a": 5.444, "c": 3.827}, "sites": [["Sc", "1a", 0, 0, 0], ["Cr", "1c", 0.5, 0.5, 0], ["Rh", "2f", 0, 0.5, 0], ["Rh", "4k", 0.259, 0.259, 0.5]], "relaxed_in": "r²SCAN", "starting_structure": "a calculated one from the Alexandria database"}, "values": {"plasma_frequency_eV": 4.22, "rms_fermi_velocity_1e5_m_per_s": 3.23, "resistivity_times_mean_free_path_1e-16_ohm_m2": 10.1, "lowest_plasma_frequency_eV": 3.47, "highest_plasma_frequency_eV": 4.56, "resistivity_times_mean_free_path_along_best_axis_1e-16_ohm_m2": 9.14, "resistivity_times_mean_free_path_along_worst_axis_1e-16_ohm_m2": 12.8}, "ground_state": {"method": "r²SCAN", "program": "dft", "energy_above_hull_meV_per_atom": 17, "magnetic_order": "antiferromagnetic"}, "notes_on_the_results": {"notes": ["The plasma frequency is 4.56 eV in the ab plane and 3.47 along c, with a root mean square of 4.22. On their own k-mesh, these sums have 0.93 states per eV and atom at the Fermi level.", "The resistivity times λ is 9.14 × 10⁻¹⁶ Ω m² in the ab plane and 12.8 along c, with a harmonic mean of 10.1."]}, "run_times": {"this_property": ["r²SCAN single point with band energies, 18 runs (16 atoms, 392 k-points, spin-polarised): from 22 s (bands at 48 k-points) to 51 s (bands at 160 k-points) on 16 vCPUs (AMD EPYC), summing to 12 min.", "BoltzTraP2, band interpolation and Boltzmann transport, 5 runs (16 atoms, 32 bands): from 7 s (48 irreducible k-points) to 41 s (1,521 irreducible k-points) on 4 vCPUs (AMD EPYC), summing to 77 s.", "Together these used 3.3 vCPU-hours."]}}